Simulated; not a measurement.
{"formula": "BaSrTi2O6", "space_group": "I4mm", "property": "phonon-limited carrier mobility", "of": {"carriers": "electrons"}, "method": {"name": "An attempt at the iterated Boltzmann equation with all phonons and electron–phonon matrix elements in PBEsol at the structure given, dipoles and quadrupoles included, on bands that our own script fitted to HSE06's, without spin–orbit coupling", "program": "ABINIT 10.8.3, and our DFT code for HSE06's bands", "known_error": "In our tests it found imaginary phonons in several crystals that exist at 300 K, among them halides of silver and thallium, and cubic perovskites."}, "notes": ["The mobility is the ordered model's. Order can split the bands' edges, and scattering by disorder is left out, so the disordered alloy's may be several times lower.", "In an oxide whose conduction band is made of d states, as this one's may be, the electrons drag a distortion of the lattice along. This calculation leaves that out, and gave two such oxides five and eight times their measured mobilities.", "The remaining notes are on the crystal's structure and ground state.", "The gap in r²SCAN is typically 20 to 30% too narrow, by our tests."], "caution": "Some of these results are doubtful; see the notes after them.", "values": {"drift_mobility_300K_cm2_per_V_s": null}, "structure": {"cell": {"a": 5.574, "c": 8.021}, "sites": [["Ba", "2a", 0, 0, 0], ["Sr", "2a", 0, 0, 0.4944], ["Ti", "4b", 0, 0.5, 0.2428], ["O", "4b", 0, 0.5, 0.0125], ["O", "8c", 0.2489, 0.2489, 0.2593]], "relaxed_in": "r²SCAN", "starting_structure": "an ordered model of a disordered alloy, made by putting other elements into a structure from the Materials Project or the Crystallography Open Database and relaxing it with the learned potential PET-OMat"}, "ground_state": {"method": "r²SCAN", "program": "our DFT code", "energy_above_hull_meV_per_atom": 10, "magnetic_order": "none"}, "notes_on_the_results": {"notes": ["No value is given, since the crystal has imaginary phonons in PBEsol at this structure, which wasn't relaxed in PBEsol. The crystal may distort, or be held by its atoms' own motion, or PBEsol may be wrong at this structure.", "The run's numbers follow all the same, and may be far off. Its mobility at 300 K came out at 27 cm²/(V s) as a mean over directions, with 39 in the basal plane and 3.4 along c. The imaginary phonons, which reach about 15i meV, are left out of the scattering. Real phonons near zero energy scatter too strongly, since nothing here stiffens them as the atoms' own motion would at 300 K.", "The electrons lie in one valley at Γ.", "Averaged over the electrons at 300 K, their conductivity mass is 0.65 mₑ as a mean over directions and their density-of-states mass 1.10 mₑ. The mobility and that conductivity mass imply that they lose their momentum every 10 fs.", "With PBEsol's gap widened by 1.47 eV to HSE06's, the electronic permittivity is 5.1 as a mean over directions. The highest phonon has 97 meV.", "With a third as many wavevectors for the carriers, the mobility is 8% higher."]}, "run_times": {"this_property": ["ABINIT, PBEsol search for band valleys with its ground state (10 atoms): 9.0 min on 32 vCPUs (Intel Xeon).", "ABINIT, PBEsol DFPT electron–phonon coupling with its ground state and iterative Boltzmann mobilities, completed despite an imaginary phonon (10 atoms, 3×3×3 q-mesh, k-meshes up to 26×26×26 near the band edge): 1.8 h on 60 vCPUs (AMD EPYC)."]}}